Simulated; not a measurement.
{"formula": "Cu2BeSnSe4", "space_group": "I-4", "property": "orbital make-up of the electronic states", "method": {"name": "r²SCAN, with Löwdin's projections of the states", "program": "our DFT code", "known_error": "In our tests on 61 crystals, our DFT code and VASP agreed within 0.05 eV on a centre and 1 point on a share nine times in ten, but another choice of orbitals often changes a share by 10 to 60% of itself, and typically moves a centre by 0.1 eV, or by 0.3 for an early metal's d and 0.7 for a metal's p."}, "notes": ["Our DFT code projects the states on free atoms' orbitals, made orthogonal by Löwdin's method, and our own script averages over energy, so counts and shares are approximate.", "A shell's centre is the mean energy of the middle 80% of its filled states, over all its element's atoms, and its marks are the means around their 10% and 90% points. Its count includes its share of the bonds, so a formally empty shell has one too.", "Energies are from the valence-band top, and states are counted down to −12 eV, or −17 for Sn 5s, Sn 5p and Se 4p. A shell may have gaps between its marks, so its centre is a mean and needn't be a level. Weight in a distant band can pull a mark far out, and the centre too.", "The shares of the highest filled and the lowest empty state are means over any states that are degenerate with them. Those within 0.3 eV can differ, since a flatter band nearby can outweigh that state.", "The rest of the states lies in shells that aren't named, such as most elements' outer s, or in no orbital, as between the atoms. Most metals' empty p shells aren't projected on, so their neighbours' counts and shares take in part of that weight.", "These states are calculated without spin–orbit coupling, which would split Se 4p and Sn 5p.", "The remaining notes are on the crystal's structure and ground state.", "r²SCAN puts Cu's and Ag's filled d levels too high, so such a compound's gap is typically 0.6 to 1.1 eV too narrow, and can close."], "structure": {"cell": {"a": 5.593, "c": 11.016}, "sites": [["Cu", "2a", 0, 0, 0], ["Cu", "2c", 0, 0.5, 0.25], ["Be", "2b", 0, 0, 0.5], ["Sn", "2d", 0, 0.5, 0.75], ["Se", "8g", 0.224, 0.2507, 0.3871]], "relaxed_in": "r²SCAN", "starting_structure": "a calculated one, made by putting other elements into a structure from the Materials Project or the Crystallography Open Database and relaxing it with the learned potential PET-OMat"}, "values": {"filled_shells": {"Cu 3d": {"electrons_per_atom": 9.8, "centre_eV": -1.82, "lower_mark_eV": -3.5, "upper_mark_eV": -0.8}, "Sn 5s": {"electrons_per_atom": 1.3, "centre_eV": -8.38, "lower_mark_eV": -14.1, "upper_mark_eV": -4.3}, "Sn 5p": {"electrons_per_atom": 2.0, "centre_eV": null, "lower_mark_eV": null, "upper_mark_eV": -1.8}, "Se 4p": {"electrons_per_atom": 4.6, "centre_eV": -3.8, "lower_mark_eV": -6.0, "upper_mark_eV": -0.9}}, "shares_within_0.3_eV_of_the_valence_band_top_percent": {"Se 4p": 48, "Cu 3d": 46, "Sn 5p": 1, "the rest": 4}, "shares_within_0.3_eV_of_the_conduction_band_bottom_percent": {"Se 4p": 44, "Sn 5s": 27, "Cu 3d": 7, "the rest": 21}, "shares_of_the_highest_filled_state_percent": {"Se 4p": 52, "Cu 3d": 44, "Sn 5p": 1, "the rest": 3}, "shares_of_the_lowest_empty_state_percent": {"Se 4p": 33, "Sn 5s": 22, "Cu 3d": 6, "the rest": 39}}, "ground_state": {"method": "r²SCAN", "program": "our DFT code", "energy_above_hull_meV_per_atom": 18, "magnetic_order": "none"}, "notes_on_the_results": {"notes": ["Part of Sn 5p lies far down, among the s bands, which pull its lower mark down to −13.8 eV, and can pull its centre too, which comes out at −5.53 eV, so neither is given as a value."]}, "run_times": {"this_property": ["Our DFT code, r²SCAN single point with density of states (8 atoms, 6×6×6 k-mesh, 11×11×11 k-mesh for the density of states): 20 s on 16 vCPUs (AMD EPYC)."]}}